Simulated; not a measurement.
{"conductor": "WC (WC type)", "space_group": "P-6m2 (187)", "shape": "a free-standing wire along [0001]", "atoms_in_the_bare_cut's_repeat": "W8C8", "nominal_diameter_nm_at_r²SCAN's_lattice": 0.87, "series": ["The wires of WC (WC type) along [0001]", "Conductors' bare wires of about 0.8 nm in diameter"], "about": "The ballistic conductance counts the channels that are open along the current, with the atoms at rest. It's the most that this perfect periodic structure could pass, with ideal contacts, and isn't a resistivity: a real line conducts far less once it's longer than a mean free path, and roughness can scatter its surface's states most.", "method": "Plane-wave PAW DFT in VASP, in r²SCAN, PBEsol and RPBE, at 450 eV, with the datasets C and W_sv, about 11 Å of vacuum and no dipole correction. The structure is r²SCAN's, and in PBEsol and RPBE it's scaled evenly to that method's own bulk volume, without being relaxed again. The self-consistent run, which gives the work function, has a Gaussian smearing of 0.06 eV, and k-points that span 60 Å or more. In its fixed potential we took the bands and their slopes at 84 k-points in r²SCAN, on a mesh that is 3 times as fine near the Fermi level. Our own script then continued each level linearly across its cell of that mesh, found the chemical potential at 300 K, and averaged the number of open channels over the electrons' energies. The bulk's values are calculated likewise, along the same direction. The nominal diameter and cross-section are those of a cylinder that holds the conductor's atoms at the bulk's mean volume for an atom. The excess energy is at 0 K, over as much of the bulk crystal as its atoms make. 1 fΩ m² is 10⁻¹⁵ Ω m², and one quantum is 77.5 µS.", "structure_found_by": "Of the round cuts of about this diameter through the crystal, we took the one that breaks the fewest bonds for its girth and keeps near the formula, by a count of bonds and not by DFT. It keeps r²SCAN's bulk lattice along its axis, in the shortest repeat. PBEsol relaxed all its atoms, both as cut and from a shaken start with no symmetry. The shaken one ended no lower, to within 6 meV, so r²SCAN then relaxed the other. Longer repeats and other packings weren't searched, so it needn't be the lowest form, and a real wire might reconstruct or break up. r²SCAN's relaxation has 0.1 eV of smearing, and k-points that span 40 Å or more. With those it also tried a start with parallel moments and one with mixed signs. The cell is 0.060 eV lower with moments, so it was relaxed again with them, and the other methods start from those. Each method's final run also started from larger moments, whose state is taken, with no further relaxation, if it's over 3 meV lower. r²SCAN was also searched again with its final run's settings, from parallel and mixed moments, and the lowest settled state is taken if it's over 3 meV lower, in that method alone and with no further relaxation. Another magnetic order may be lower still.", "tests": "Our sums gave free electrons' exact conductance within 1% in one, two and three dimensions, but they can miscount at a node or a small gap, usually upwards, unless the mesh there is very fine. Several metals' bulk conductances are within about 1% of those that a second code, our DFT code, gave by another method, and CoSi's and CuAl2's within 3%. A finer mesh moved most tested bulks' by at most about 1%. In six wires, of Cu, Ru, Mo, NiAl, CoSi and NbAs, a cutoff of 600 eV, 5 Å more vacuum or denser k-points in the self-consistent run moved r²SCAN's conductance by at most 1.3%, its excess energy by 0.2% and its work function by 0.09 eV (2%). Two other settings matter more. ", "lab_check": "The conductance hasn't been checked against measurements. The work functions missed our check, on 24 clean faces of ten elements, in films of 1.5 nm or more, against Derry, Kern and Worth's recommended values (as arXiv:1902.07811 quotes them). On average r²SCAN's were 0.28 eV (5.9%) off, PBEsol's 0.20 eV (4.2%) and RPBE's 0.41 eV (8.7%), mostly too low, where our mark was 5%. Their changes between faces were 38 to 43% off, against a mark of 35%, though about 89% had the right sign.", "doubts": ["Some of these results are doubtful; see the notes after them."], "results": {"r²SCAN": {"ballistic_conductance_along": {"[0001]": {"in_quanta_of_2e2_over_h": 6.38, "per_area_of_the_cross_section_per_fOhm_m2": 0.84, "the_bulk's_per_fOhm_m2": 0.221, "over_the_bulk's": 3.79, "quanta_with_the_chemical_potential_shifted_by_eV": {"-0.2": 5.58, "-0.1": 5.18, "+0.1": 8.17, "+0.2": 8.3}, "percent_in_the_up_spin": 55, "conductivity_over_the_bulk's_if_all_states_had_one_lifetime": 2.98}}, "density_of_states_at_the_chemical_potential_per_eV_and_atom_of_the_conductor": 0.493, "the_bulk's_density_of_states": 0.135, "work_function_eV": 4.84, "excess_energy_eV_per_atom": 1.11, "excess_energy_per_nominal_surface_J_m2": 3.68, "moments_in_the_atoms'_spheres_muB": {"least": -0.24, "most": 0.21, "sum": 0.11}}, "PBEsol": {"lengths_scaled_by": 0.9952, "ballistic_conductance_along": {"[0001]": {"in_quanta_of_2e2_over_h": 6.16, "per_area_of_the_cross_section_per_fOhm_m2": 0.818, "the_bulk's_per_fOhm_m2": 0.245, "over_the_bulk's": 3.34, "quanta_with_the_chemical_potential_shifted_by_eV": {"-0.2": 9.56, "-0.1": 8.08, "+0.1": 9.08, "+0.2": 7.11}, "percent_in_the_up_spin": 44, "conductivity_over_the_bulk's_if_all_states_had_one_lifetime": 2.42}}, "density_of_states_at_the_chemical_potential_per_eV_and_atom_of_the_conductor": 0.64, "the_bulk's_density_of_states": 0.15, "work_function_eV": 4.97, "excess_energy_eV_per_atom": 1.152, "excess_energy_per_nominal_surface_J_m2": 3.86, "moments_in_the_atoms'_spheres_muB": {"least": -0.05, "most": 0.1, "sum": 0.05}}, "RPBE": {"lengths_scaled_by": 1.0065, "ballistic_conductance_along": {"[0001]": {"in_quanta_of_2e2_over_h": 6.35, "per_area_of_the_cross_section_per_fOhm_m2": 0.824, "the_bulk's_per_fOhm_m2": 0.229, "over_the_bulk's": 3.6, "quanta_with_the_chemical_potential_shifted_by_eV": {"-0.2": 7.85, "-0.1": 6.49, "+0.1": 8.68, "+0.2": 7.06}, "percent_in_the_up_spin": 48, "conductivity_over_the_bulk's_if_all_states_had_one_lifetime": 2.63}}, "density_of_states_at_the_chemical_potential_per_eV_and_atom_of_the_conductor": 0.614, "the_bulk's_density_of_states": 0.151, "work_function_eV": 4.73, "excess_energy_eV_per_atom": 0.978, "excess_energy_per_nominal_surface_J_m2": 3.2, "moments_in_the_atoms'_spheres_muB": {"least": -0.12, "most": 0.13, "sum": 0.17}}, "PBEsol+SOC": {"no_result": "It's magnetic in PBEsol, and we added spin–orbit coupling only where there are no moments."}}, "agreement_on_the_conductance_per_area": {"[0001]": {"range_across_methods_as_percent_of_their_mean": 3, "it_is": "above the bulk's in every method"}}, "inside_the_wire": {"about": "In r²SCAN. The shares of the conductance along [0001] weigh each state by its projections on the atoms' spheres, which favour d orbitals.", "a_bond_joins_atoms_of_the_ideal_cut_within_A": 2.64, "percent_of_the_bulk's_bonds_lost": 21, "mean_change_in_a_bond's_length_percent": -2.7, "widest_distance_across_between_nuclei_A": 8.1, "percent_of_atoms_that_lost_a_bond": 62, "percent_of_the_conductance_on_those": 77}, "structure_in_r²SCAN": {"repeat_A": [[2.8405, 0.0, 0.0]], "currents'_directions": {"[0001]": [1.0, 0.0, 0.0]}, "atoms_A": [["W", 0.0, 4.112, 7.974], ["C", 1.42, 5.58, 8.822], ["C", 1.42, 4.121, 6.248], ["C", 1.42, 2.621, 8.846], ["W", 0.0, 7.058, 7.999], ["W", 0.0, 5.607, 10.513], ["W", 0.0, 5.618, 5.598], ["C", 1.42, 6.841, 6.378], ["W", 0.0, 2.807, 10.466], ["C", 1.42, 4.094, 11.136], ["W", 0.0, 2.662, 5.57], ["W", 0.0, 1.305, 7.921], ["C", 1.42, 8.37, 8.924], ["C", 1.42, 7.063, 11.187], ["C", 1.42, 1.377, 6.396], ["W", 0.0, 8.363, 10.428]], "their_moments_muB": [0.03, 0.0, 0.0, 0.0, 0.03, 0.03, 0.24, -0.03, 0.24, -0.03, -0.22, -0.22, 0.0, 0.0, 0.03, 0.23]}, "notes_on_the_results": {"doubts": ["It has moments in r²SCAN, unlike the bulk in these runs. r²SCAN tends to overestimate a metal's moments, so they may be too large or spurious."]}, "run_times": ["r²SCAN relaxation of a bulk crystal, in VASP, 2 runs (2 atoms): 16 to 41 s each on 16 vCPUs (AMD EPYC, Intel Xeon).", "r²SCAN bands of a bulk crystal, in VASP (2 atoms): 1,062 s on 16 vCPUs (AMD EPYC).", "PBEsol relaxation of a bulk crystal, in VASP, 2 runs (2 atoms): 11 to 50 s each on 16 vCPUs (AMD EPYC, Intel Xeon).", "PBEsol bands of a bulk crystal, in VASP (2 atoms): 257 s on 16 vCPUs (AMD EPYC).", "RPBE relaxation of a bulk crystal, in VASP, 2 runs (2 atoms): 10 to 38 s each on 16 vCPUs (AMD EPYC, Intel Xeon).", "RPBE bands of a bulk crystal, in VASP (2 atoms): 310 s on 16 vCPUs (AMD EPYC).", "PBEsol bands with spin–orbit coupling of a bulk crystal, in VASP (2 atoms): 1,563 s on 16 vCPUs (AMD EPYC).", "PBEsol relaxation of a wire, in VASP, 2 runs (16 atoms): 198 to 213 s each on 32 vCPUs (AMD EPYC).", "r²SCAN relaxation of a wire, in VASP, 2 runs (16 atoms): 377 to 523 s each on 32 vCPUs (Intel Xeon).", "r²SCAN single point of a wire, in VASP, 5 runs (16 atoms): 279 to 520 s each on 32 vCPUs (AMD EPYC, Intel Xeon).", "r²SCAN bands of a wire, in VASP (16 atoms): 1,429 s on 32 vCPUs (AMD EPYC).", "r²SCAN single point of a bulk crystal, in VASP (2 atoms): 24 s on 16 vCPUs (Intel Xeon).", "PBEsol bands of a wire, in VASP (16 atoms): 934 s on 32 vCPUs (AMD EPYC).", "PBEsol single point of a wire, in VASP (16 atoms): 93 s on 32 vCPUs (Intel Xeon).", "PBEsol single point of a bulk crystal, in VASP (2 atoms): 12 s on 16 vCPUs (Intel Xeon).", "RPBE bands of a wire, in VASP (16 atoms): 1,232 s on 32 vCPUs (AMD EPYC).", "RPBE single point of a wire, in VASP (16 atoms): 231 s on 32 vCPUs (Intel Xeon).", "RPBE single point of a bulk crystal, in VASP (2 atoms): 14 s on 16 vCPUs (AMD EPYC)."]}